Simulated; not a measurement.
{"formula": "KGaCr2O8", "space_group": "P-3", "property": "effective masses", "method": {"name": "r²SCAN without spin–orbit coupling or phonons, as the bare bands' conductivity masses, averaged over each edge's carriers at 300 K", "program": "The DFT code and BoltzTraP2 26.3.1", "known_error": "We have no test on bands as narrow as its holes', whose masses depend strongly on the functional, and whose real carriers often hop as small polarons, while in our tests the electrons' masses of 12 semiconductors were 8% off HSE06's."}, "notes": ["A carrier's mass is the harmonic mean over directions.", "The distance to the next band is the least at one k-point, among the states within 0.1 eV of the edge.", "Coordinates of k are in the reciprocal axes of the conventional cell.", "The remaining notes are on the crystal's structure and ground state.", "In a chromate or an alkali metal's vanadate, the gap in r²SCAN can be too wide, as four were by 15 to 23% in our tests."], "caution": "Some of these results are doubtful; see the notes after them.", "values": {"electron_mass_mₑ": 2.4, "electron_masses_by_direction_mₑ": {"in the ab plane": 2.1, "along c": 3.2}, "electron_density_of_states_mass_mₑ": 3.6, "effective_density_of_conduction_states_at_300_K_per_cm3": 1.7e+20, "conduction_bottom_at": "near k = (0.66, −0.33, 0.17)", "distance_to_the_next_conduction_band_eV": 0.27, "hole_mass_mₑ": 3.7, "hole_masses_by_direction_mₑ": {"in the ab plane": 4.0, "along c": 3.3}, "hole_density_of_states_mass_mₑ": 13, "effective_density_of_valence_states_at_300_K_per_cm3": 1.1e+21, "valence_top_at": "A", "distance_to_the_next_valence_band_eV": 0.0}, "structure": {"cell": {"a": 5.146, "c": 7.417}, "sites": [["K", "1a", 0, 0, 0], ["Ga", "1b", 0, 0, 0.5], ["Cr", "2d", "1/3", "2/3", 0.2726], ["O", "2d", "1/3", "2/3", 0.0573], ["O", "6g", 0.0694, 0.3323, 0.3421]], "relaxed_in": "r²SCAN", "starting_structure": "a calculated one from the Alexandria database"}, "ground_state": {"method": "r²SCAN", "program": "dft", "energy_above_hull_meV_per_atom": 6, "magnetic_order": "none"}, "notes_on_the_results": {"notes": ["Two bands meet at the valence top, to within 5 meV.", "HSE06 puts the valence top at M, so the holes' masses may differ from these.", "The remaining notes are on the crystal's structure and ground state.", "The crystal lies 6 meV per atom above another structure of this formula, one from our own calculations in space group C2/m."]}, "run_times": {"this_property": ["r²SCAN single point with band energies, 2 runs (12 atoms, 75 k-points): 9 s (bands at 1 k-point) and 20 s (bands at 68 k-points) on 4 vCPUs (Intel Xeon).", "r²SCAN single point with band energies, 4 runs (12 atoms, 75 k-points): from 10 s to 24 s (both of those: bands at 320 k-points) on 16 vCPUs (Intel Xeon), summing to 58 s.", "BoltzTraP2, band interpolation and Boltzmann transport (12 atoms, 9 bands, 466 irreducible k-points): 10 s on 4 vCPUs (AMD EPYC).", "Together these used 18 vCPU-minutes."]}}